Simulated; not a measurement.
{"formula": "Zr2Ru3Al", "space_group": "P4/mmm", "property": "optical response and colour of a metal", "method": {"name": "r²SCAN", "program": "dft", "known_error": "In our tests on 21 metals, its reflectance near 633 nm missed the measured one by 4 percentage points in the median, but by 19 to 28 in copper, TiN and AuAl₂, and in an earlier test by 38 in VN."}, "notes": ["The spectrum is that of independent particles, without local fields or spin–orbit coupling. The free electrons' damping isn't calculated, but taken as 0.1 eV. The transitions between bands are smeared by 0.1 eV, and their lifetimes, which would smooth peaks and dips, are left out.", "A reflectance is a flat surface's at normal incidence, and the colour is that of its mirror reflection in daylight. They and ε are means over polarisations. The film is free-standing and has that mean ε, and the sunlight is AM1.5G. The sphere is far smaller than the wavelength, and a value for a range is a mean over photon energy.", "The lowest plasmon is taken as the first energy at which ε₁ rises through zero with an ε₂ under 2, or under 5 if that zero is sharp. The strongest peak of energy loss can lie far higher. Over 8 eV ε₁ often grazes zero, so the plasmon can be many eV wide, and another zero could have counted. Its energy hasn't been tested against measurement."], "structure": {"cell": {"a": 3.196, "c": 9.404}, "sites": [["Zr", "2g", 0, 0, 0.1777], ["Ru", "1c", 0.5, 0.5, 0], ["Ru", "2h", 0.5, 0.5, 0.3464], ["Al", "1b", 0, 0, 0.5]], "relaxed_in": "r²SCAN", "starting_structure": "a calculated one from the Alexandria database"}, "values": {"unscreened_plasma_energy_of_free_electrons_eV": 5.02, "least_unscreened_plasma_energy_over_polarisations_eV": 4.66, "polarisation_of_plasmon_and_onset": "across c", "lowest_plasmon_eV": 14.5, "interband_onset_eV": null, "reflectance_percent": {"450 nm": 50, "550 nm": 50, "633 nm": 48, "650 nm": 48}, "permittivity_at_633_nm": {"ε1": 13, "ε2": 20}, "interband_ε2": {"0.5 eV": 23, "0.75 eV": 10, "1 eV": 7.9, "1.25 eV": 15, "1.5 eV": 19, "2 eV": 20, "3 eV": 20, "5 eV": 13}, "colour_CIELAB": {"L*": 76, "a*": -1, "b*": 0, "C*": 1}, "sunlight_absorbed_by_an_opaque_piece_percent": 48, "daylight_through_a_10_nm_film_percent": 20, "width_of_hyperbolic_range_eV": 0.0, "absorption_of_a_small_sphere_in_water_um2_per_um3": {"400 to 700 nm": 9.1, "700 to 1350 nm": 5.9}, "mean_interband_ε2_from_800_to_2500_nm": 14}, "ground_state": {"method": "r²SCAN", "program": "dft", "energy_above_hull_meV_per_atom": 26, "magnetic_order": "none"}, "notes_on_the_results": {"notes": ["The free electrons' plasma energy is 5.02 eV (5.2 across c and 4.7 along c). The plasmon is given for light polarised across c, where the crystal conducts best. That polarisation's ε₁ first rises through zero at 1.07 eV, but with an ε₂ of 10 that is too damped to count as a plasmon. The lowest zero that is sharp, or has little loss, is the plasmon at 14.50 eV.", "Up to 8 eV, the mean ε₂ of the transitions between bands has a local peak of 23 at 2.5 eV. For light polarised across c, the ε₂ of the transitions between bands is already over 1 at 0.3 eV, the lowest energy that is looked at, so no onset is given. A clear window, in which it stays under 1 just above the plasmon, is looked for only where the plasmon lies under 5 eV.", "Between 0.5 and 5 eV, a small sphere of it in water absorbs with its most prominent peak at 1.02 eV, where its cross-section for each volume is 8.6 μm² per μm³ and ε is −3.9 + 10i for the polarisation that absorbs most. By 5 eV that cross-section has risen further, to 40. The sphere's plasmon needs ε₁ near −3.5 and a small ε₂.", "From 3.61 eV to 3.98 eV, ε₁ is negative for one polarisation and positive for another, and that is the widest of several such stretches. But to count as hyperbolic it has to be larger in size than ε₂ in both, and no such range is 0.05 eV wide. Within that stretch it comes nearest at 3.76 eV, where ε is −1.9 + 19i across c and 4.6 + 21i along c."]}, "run_times": {"this_property": ["r²SCAN single point with independent-particle optics (6 atoms, 588 k-points, 147-point k-mesh for the optics, 93 bands, k·p interpolation between the k-points): 46 s on 4 vCPUs (AMD EPYC)."]}}